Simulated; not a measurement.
{"step": "SiClI* → SiI* + Cl*", "face": "PtSi(011)", "about": "Part of a network of reactions for the thermal atomic layer deposition of PtSi on itself. The slab was cut from the crystal at rev-vdW-DF2's lattice (a = 5.657, b = 3.626, c = 5.967 Å), and is 8.2 Å thick, with its lowest 50% of atoms held and Si outermost. In rev-vdW-DF2 it had the lowest surface energy of 37 endings of 9 low-index faces that aren't polar, each in its smallest cell, at chemical potentials midway between those of the film's equilibria with its two neighbouring solids. In rev-vdW-DF2's tests of this slab with Cl, CO and an adatom, a finer k-mesh than the energies' moved an energy of adsorption by up to 0.02 eV (1.4%), and more held layers by 0.11 eV (9.7%), where the percentages are of those energies' mean size.", "method": "Plane-wave PAW DFT in our DFT code. rev-vdW-DF2 made the structures and vibrations, from starts that learned potentials proposed, and r²SCAN+rVV10, optB88-vdW and RPBE are single points on those structures. optB88-vdW is close kin to rev-vdW-DF2, so their agreement shows little, and RPBE has no dispersion, so it binds large fragments too weakly. A star marks what is adsorbed. Each fragment is alone in its cell on a clean face, where a film that grows is crowded and rough. Energies are electronic, with no zero-point energy unless they say so. The slab is Pt48Si48, with its lowest 48 atoms held, in a cell of 1.58 nm² by 25 Å, with a dipole correction. Its k-mesh is 2×2 shifted for structures and 2×2 shifted for energies, which are extrapolated from a Gaussian smearing of 0.2 eV. Each energy had a search for lower electronic states. rev-vdW-DF2's also tested for a magnet, and the other methods have spin only where it found one. Wavenumbers are with the slab held still, so by the reduced mass the stretch of a bond to one of its atoms is too low, by up to about half where that atom is much the lighter. Reactants and products are each at their lowest found, and apart, from runs that aren't among those timed here. Atoms count as bonded within 1.22 times the sum of their covalent radii plus 0.1 Å, and hollows of different stacking aren't told apart.", "search": "The learned potential PET-MAD began 18 scans and 40 guesses with the bonds half made, and refined the lowest, which it also tried at 24 other places. Another learned potential climbed from 32 copies of the lowest tops. DFT tried 4 of the lowest paths, and a lower one may exist. Moves between sites and conformers are taken to be faster than the step. One calculator jumped between all these structures, which is the likely cause of any warning on its trajectory's energy.", "known_errors": ["Against 15 barriers of small molecules on Ru, Rh, Ir and NiAl, derived from measurements (three are those of functionals that match molecular beams, one of them RPBE), the mean absolute error was 0.41 eV (46% of the mean size) in rev-vdW-DF2, 0.50 (55%) in r²SCAN+rVV10, 0.35 (39%) in optB88-vdW and 0.16 (18%) in RPBE. On average rev-vdW-DF2 put the 7 from the gas 0.56 eV (77%) too low, the 5 splittings on the surface 0.29 eV (31%) too low and the 3 recombinations 0.28 eV (22%) too high. In rev-vdW-DF2, 29 differences between them of over 0.2 eV (0.87 on average) were 58% off, and 86% had the right sign. So rev-vdW-DF2 missed our pass mark (0.2 eV and 25%, with differences under 50% off and 85% right in sign). RPBE met it. Trends between faces are barely tested. No measured case had a halogen, a precursor or a large ligand, or was on Mo or a silicide.", "A random 162 steps were searched again on PET-MAD alone, about three times as hard and from another seed. In rev-vdW-DF2 its top was over 0.1 eV lower (about 14% of a typical barrier) in 24, and that much higher in 11. Only 10 of the lower ones were converged saddles that lead to the products, and those were at most 0.5 eV lower.", "As a test of the program alone, VASP made r²SCAN+rVV10 single points on the same structures for 1099 steps of smaller fragments without spin. Its barriers differed from our DFT code's by a mean 0.004 eV (0.6% of their mean size), and by at most 0.03."], "outcome": "The top is a saddle that was converged on DFT's forces, with a negative curvature along its mode. DFT relaxations from its two sides gave the structures before and after it. Those could stop at 0.05 eV/Å, so either may be a shelf and no true minimum.", "top_above_the_reactants_eV": {"rev-vdW-DF2": 0.36, "r²SCAN+rVV10": 0.27, "optB88-vdW": 0.4, "RPBE": 0.29, "range": "0.13 eV, 39% of their mean size (0.13 eV without RPBE)"}, "reaction_energy_eV": {"rev-vdW-DF2": -0.51, "r²SCAN+rVV10": -0.64, "optB88-vdW": -0.47, "RPBE": -0.59, "range": "0.17 eV, 31% of their mean size (0.17 eV without RPBE)", "signs": "agree"}, "rates": {"about": "By transition-state theory, at kT/h over the highest in free energy of the top and the two sides, with no tunnelling, diffusion or count of equivalent paths. Where two fragments meet, a constant is per site, and is to be multiplied by both coverages. The adsorbate's atoms vibrate harmonically on a rigid slab, with imaginary modes and those under 50 cm⁻¹ raised to that, which understates the entropy of what is loosely bound.", "°C": [200, 300, 400], "forward": {"rev-vdW-DF2_zero_point_change_to_the_top_eV": -0.01, "rev-vdW-DF2_prefactor_over_the_top_at_300_°C_per_s": "3.1e+12", "log10_rate_constant_per_s": {"rev-vdW-DF2": [8.8, 9.4, 9.9], "r²SCAN+rVV10": [9.7, 10.2, 10.6], "optB88-vdW": [8.3, 9.1, 9.6], "RPBE": [9.5, 10.0, 10.4], "range": [1.4, 1.1, 1.0], "range_without_RPBE": [1.4, 1.1, 1.0]}}, "backward": {"rev-vdW-DF2_zero_point_change_to_the_top_eV": -0.01, "rev-vdW-DF2_prefactor_over_the_top_at_300_°C_per_s": "3.7e+12", "log10_rate_constant_per_s": {"rev-vdW-DF2": [3.4, 5.0, 6.2], "r²SCAN+rVV10": [3.0, 4.7, 5.8], "optB88-vdW": [3.4, 5.0, 6.2], "RPBE": [3.3, 4.9, 6.1], "range": [0.4, 0.3, 0.4], "range_without_RPBE": [0.4, 0.3, 0.4]}}}, "in_rev-vdW-DF2": {"apart": {"SiClI*": "Si to 2 Pt and 1 Si", "Cl*": "Cl to 1 Si", "SiI*": "Si to 2 Pt and 1 Si"}, "along_the_path": {"before": {"eV_against_the_top_on_the_structures_mesh": -0.19, "parting_Cl1–Si2_Å": 2.09, "bonded": "Si to 1 Pt and 1 Si"}, "top": {"eV_against_the_top_on_the_structures_mesh": 0.0, "parting_Cl1–Si2_Å": 2.81, "bonded": "Cl to 1 Si; Si to 1 Pt and 1 Si"}, "after": {"eV_against_the_top_on_the_structures_mesh": -0.33, "parting_Cl1–Si2_Å": 3.42, "bonded": "Cl to 1 Si; Si to 1 Pt and 1 Si; I to 1 Pt"}}, "at_the_top": {"bonds_to_the_slab_Å": {"Cl1–Si(s)": [2.16], "Si2–Pt(s)": [2.35], "Si2–Si(s)": [2.36]}, "own_bonds_Å": {"Si2–I3": 2.46}, "bader_charge_e": -0.2, "bader_charges_e": {"Cl1": -0.69, "Si2": 0.85, "I3": -0.36}, "work_function_eV": {"clean": 5.07, "with_it": 4.87}, "d_band_centre_of_the_bonded_atoms_when_clean_eV": -3.52, "largest_move_of_a_slab_atom_Å": 0.21, "wavenumbers_cm-1": "56i 20 23 76 88 123 252 283 435", "structure_Å": "Cl1 0.00 0.00 2.02; Si2 2.67 0.45 1.28; I3 4.02 -0.17 3.25; Si(s) -0.06 -0.24 -0.13; Pt(s) 2.24 -0.10 -0.96; Si(s) 2.39 2.46 0.07"}}, "run_times": ["a search for a fragment's poses with the learned potential PET-MAD (99 atoms): 423 s on 16 vCPUs (AMD EPYC).", "a search for a step's saddles with the learned potential PET-MAD (99 atoms): 842 s on 16 vCPUs (AMD EPYC).", "rev-vdW-DF2 search for a saddle and its ends in our DFT code, with the learned potential PET-MAD choosing the steps, 2 runs (99 atoms): 1,012 to 2,078 s each on 16 vCPUs (Intel Xeon).", "rev-vdW-DF2 relaxation of a slab in our DFT code (96 atoms): 43 s on 16 vCPUs (AMD EPYC).", "rev-vdW-DF2 single point on a slab in our DFT code, with a search for lower electronic states, 3 runs (96 to 99 atoms): 25 to 295 s each on 16 vCPUs (AMD EPYC).", "r²SCAN+rVV10 single point on a slab in our DFT code, with a search for lower electronic states, 2 runs (96 to 99 atoms): 137 to 169 s each on 16 vCPUs (AMD EPYC).", "optB88-vdW single point on a slab in our DFT code, with a search for lower electronic states, 2 runs (96 to 99 atoms): 42 to 50 s each on 16 vCPUs (AMD EPYC).", "RPBE single point on a slab in our DFT code, with a search for lower electronic states, 2 runs (96 to 99 atoms): 25 to 32 s each on 16 vCPUs (AMD EPYC).", "searches for saddles and their ends with a learned potential, and not DFT (99 atoms): 18 s on one shared H100.", "rev-vdW-DF2 force constants of an adsorbate by finite differences in our DFT code (99 atoms): 1,098 s on 16 vCPUs (Intel Xeon)."]}